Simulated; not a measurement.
{"formula": "Pd5CuGe", "space_group": "C2/c", "property": "electric field gradients and quadrupole couplings", "method": {"name": "r²SCAN", "program": "our DFT code", "known_error": "In our tests on 74 crystals, 83 quadrupole couplings of various elements lay typically 10% from the measured ones, and within 25% four times in five, though small ones can be far off."}, "notes": ["The gradients are for atoms at rest. Vzz is the tensor's principal value of largest size. A coupling is the size of eQVzz/h, for the isotope's tabulated quadrupole moment Q (Stone, IAEA, INDC(NDS)-0833, 2021). A site's number counts its element's sites in the structure's order."], "caution": "Some of these results are doubtful; see the notes after them.", "structure": {"cell": {"a": 6.866, "b": 13.151, "c": 4.8, "beta": 107.31}, "sites": [["Pd", "4e", 0, 0.2004, 0.25], ["Pd", "8f", 0.1591, 0.4376, 0.5952], ["Pd", "8f", 0.2223, 0.1447, 0.8402], ["Cu", "4a", 0, 0, 0], ["Ge", "4e", 0, 0.7091, 0.25]], "relaxed_in": "r²SCAN", "starting_structure": "a calculated one from the Alexandria database"}, "values": {"sites": {"Pd1": {"Vzz_1e21_V_per_m2": 2.24, "asymmetry": 0.99, "isotope": "105Pd", "quadrupole_coupling_size_MHz": 35.7, "highest_NQR_line_MHz": 9.47}, "Pd2": {"Vzz_1e21_V_per_m2": 4.26, "asymmetry": 0.27, "isotope": "105Pd", "quadrupole_coupling_size_MHz": 68.0, "highest_NQR_line_MHz": 20.1}, "Pd3": {"Vzz_1e21_V_per_m2": -3.5, "asymmetry": 0.6, "isotope": "105Pd", "quadrupole_coupling_size_MHz": 55.8, "highest_NQR_line_MHz": 15.8}, "Cu": {"Vzz_1e21_V_per_m2": -0.56, "asymmetry": 0.61, "Vzz_axis": "at 87° to its shortest bond (to Cu)", "isotope": "63Cu", "quadrupole_coupling_size_MHz": 3.0, "highest_NQR_line_MHz": 1.59}, "Ge": {"Vzz_1e21_V_per_m2": 7.02, "asymmetry": 0.67, "isotope": "73Ge", "quadrupole_coupling_size_MHz": 33.3, "highest_NQR_line_MHz": 5.34}}}, "ground_state": {"method": "r²SCAN", "program": "our DFT code", "energy_above_hull_meV_per_atom": 33, "magnetic_order": "none"}, "notes_on_the_results": {"notes": ["At Cu, a coarser mesh of k-points changes the gradient by 9%.", "By Löwdin's projections, Cu's d orbitals hold 9.78 electrons, and dxy + dx²−y² − (dxz + dyz)/2 − dz² is 0.00, with z along the axis of Vzz. These counts move charge from anions to cations, so they compare only between sites with like neighbours, and to about 0.03 electron. A positive imbalance makes Vzz more positive, but uneven p orbitals, which aren't counted, often outweigh it.", "The gradient at Pd1, Pd2 and Pd3 is what is left of large parts that cancel. In our repeats of gradients over 0.3 × 10²¹ V/m² that passed our other checks, our DFT code's and VASP's sizes differed by over a quarter at 3 of 36 sites of Pd and 12 of 55 of Pt.", "At Pd1, Pd2, Pd3 and Ge, a coarser mesh of k-points may change the gradient by up to a quarter, or by 0.04 × 10²¹ V/m² where it is small.", "Where the asymmetry is near 1, Vzz's sign and axis say little."]}, "run_times": {"this_property": ["Our DFT code, r²SCAN single point with electric field gradients, 2 runs (14 atoms): 21 s (432 k-points) and 33 s (960 k-points) on 16 vCPUs (AMD EPYC).", "Our DFT code, r²SCAN single point (14 atoms, 432 k-points): 32 s on 16 vCPUs (AMD EPYC).", "Together these used 23 vCPU-minutes."]}}